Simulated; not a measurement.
{"formula": "Si", "space_group": "Fd-3m", "property": "point defect", "of": {"defect": "Se on Si's site"}, "method": {"name": "r²SCAN supercell at one k-point, searched from several starting structures in PBEsol, corrected for its size, and set against HSE06's band edges, with the energies of the states that are stable or nearly so from a larger supercell of 128 atoms", "program": "VASP 6.6.1, with our DFT code for the band edges and the permittivity, and pydefect 0.10.1 for the correction", "known_error": "This sort of defect wasn't checked systematically, but donors' levels deeper than 0.1 eV were 0.4 eV from measured ones on average, and anion vacancies' 0.6 eV; formation energies were 0.5 eV off for Schottky and Frenkel pairs, nearly all in halides, and a like calculation of neutral oxygen vacancies was 0.8 eV off; those tests had no larger supercell."}, "notes": ["Charges from +2 to 0 were calculated, in a supercell of 54 atoms whose images lie 11.5 Å apart. There, at one mean-value k-point, away from Γ, VASP relaxed eight defect structures with PBEsol, and then, with r²SCAN, the best at each charge that the defect held. A relaxation stops, often at its first step in the second functional, once it is predicted to gain under 4 meV more in the first or 8 meV in the second, and that gain is counted. One that runs out of steps may have up to 50 meV left. The size correction (after Kumagai and Oba) uses a static permittivity of 11.7.", "Only the nearest neighbours are listed, so longer bonds may be left out."], "caution": "Some of these results are doubtful; see the notes after them.", "values": {"host_band_gap_eV": 1.15, "stable_charges": [2, 1, 0], "further_charges_may_be_stable": true, "transition_levels": [{"charges": "+2/+1", "above_valence_band_eV": 0.43, "below_conduction_band_eV": 0.72}, {"charges": "+1/0", "above_valence_band_eV": 0.86, "below_conduction_band_eV": 0.28}], "formation_energy_with_fermi_level_at_valence_band_top_eV": {"+2": 0.97, "+1": 1.4, "0": 2.27}, "formation_energy_with_fermi_level_in_mid_gap_eV": 1.97, "growth_for_these_energies": {"favours_the_defect": "most", "chemical_potentials_from_elements_at_0_K_eV": {"Se": -0.78, "Si": 0.0}, "in_equilibrium_with": ["solid SiSe₂ from the Materials Project"]}, "unpaired_electrons": {"+2": 0, "+1": 1, "0": 0}, "capture_of_a_carrier": {"charge_before": 2, "captures": "electron", "zero_phonon_line_eV": 0.72, "relaxation_energy_eV": 0.09, "mean_phonon_energy_meV": 42, "huang_rhys_factor": 2.0, "classical_barrier_to_nonradiative_capture_eV": 1.18, "emission_peak_if_radiative_eV": 0.63, "emission_width_at_300_K_eV": 0.17}}, "measured": ["Measured on Si (Fd-3m): defect level below the conduction band 0.5932 eV (for Se, double donor, ++/+, substitutional, 1s(A1)).", "Measured on Si (Fd-3m): defect level below the conduction band 306.63 meV (single crystal, for Se, double donor, 0/+, isolated tetrahedral, 1s(A1) ground state).", "Measured on Si (Fd-3m): defect level below the conduction band 306.63 meV, or 0.30663 eV (for Se, neutral substitutional donor, ground state 1s(A1), photothermal ionisation spectroscopy).", "Measured on Si (Fd-3m): defect level below the conduction band 306.7 meV (for Se, donor, optical ionisation energy).", "Measured on Si (Fd-3m): defect level below the conduction band 593.3 meV, or 0.5933 eV (for Se, isolated double donor, +/2+, 1s(A1) ground state).", "Measured on Si (Fd-3m): defect level below the conduction band 593.3 meV (for Se, double donor, +/2+, isolated, ground state 1s(A1)).", "Measured on Si (Fd-3m): defect level below the conduction band 300 meV (for Se, donor, thermal ionisation energy).", "Measured on Si (Fd-3m): defect level below the conduction band 306.63 meV (for Se, double donor, 0/+, isolated substitutional, 1s(A1) ground state, absorption or photoconductivity).", "Measured on Si (Fd-3m): defect level below the conduction band 306.7 meV (for Se, double donor, 0/+, isolated, ground state 1s(A1)).", "Measured on Si (Fd-3m): defect level below the conduction band 306.7 meV, or 0.3067 eV (for Se, donor, optical ionisation energy)."], "structure": {"origin_choice": 2, "cell": {"a": 5.444}, "sites": [["Si", "8a", 0.125, 0.125, 0.125]], "relaxed_in": "r²SCAN", "starting_structure": "a measured one from the Crystallography Open Database"}, "ground_state": {"method": "r²SCAN", "program": "our DFT code", "energy_above_hull_meV_per_atom": 0, "magnetic_order": "none"}, "notes_on_the_results": {"notes": ["Aligned by the mean electrostatic potential, HSE06's valence-band top lies 0.27 eV below r²SCAN's, and its conduction-band bottom 0.09 eV above r²SCAN's, whose gap is 0.79 eV with the supercell's settings. Unless it is said below, a deep level stays put while those edges move, so its depth changes by that edge's shift.", "With r²SCAN, VASP also relaxed the states that are stable or nearly so in a larger supercell, of 128 atoms whose images lie 15.4 Å apart, and corrected them likewise. That changed their energies by −0.01 eV at +2, +0.03 eV at +1 and −0.01 eV at 0. The results include those changes, while the structures, the relaxation that follows a capture and any other state's energy are the first cell's. Counting from the valence-band top, the first cell alone gave (+2/+1) at 0.39 eV; (+1/0) at 0.91 eV.", "At a charge of +2, it has 4 Si at 2.51 Å, where Si had 4 Si at 2.36 Å. At a charge of +1, with one unpaired electron and 64% of the atoms' spin on two Si and one Se, it has 4 Si at 2.49 to 2.54 Å, where Si had 4 Si at 2.36 Å. At a charge of 0, it has 4 Si at 2.49 to 2.56 Å, where Si had 4 Si at 2.36 Å.", "At a charge of +2 the defect can capture an electron from the conduction-band bottom, which frees 0.72 eV. The atoms then move, by 0.9 amu^½ Å in mass-weighted distance, and give 0.09 eV to phonons, so the emission peaks at 0.63 eV. By the forces that set off that motion, the phonons' mean energy is 42 meV, and so the Huang–Rhys factor is 2.0. That makes the band 0.14 eV wide at half its height in the cold, and 0.17 eV at 300 K. The two states' parabolas cross 1.2 eV up, which is the classical barrier to capture without light. Any error in HSE06's gap passes into these energies. Stiff modes rule the phonons' mean energy, so the Huang–Rhys factor is a lower bound. In our tests in GaN, this method's emission peaks were 0.15 to 0.9 eV too low.", "No run was made at a negative charge, since the search stops where PBEsol shows no level of the defect's own for more electrons, so such a state isn't ruled out.", "The remaining notes are on the crystal's structure and ground state.", "At its size, the gap in r²SCAN is typically 20 to 40% too narrow, by our tests, and can be under half the real one."]}, "run_times": {"this_property": ["Our DFT code, r²SCAN single point (2 atoms, 6×6×6 k-mesh): 5 s on 4 vCPUs (Intel Xeon).", "Our DFT code, HSE06 single point with band energies (2 atoms, 7×7×7 k-mesh, bands at 3 k-points): 4 s on 16 vCPUs (Intel Xeon).", "Our DFT code, r²SCAN single point with band energies (2 atoms, 432 k-points, bands at 4 k-points): 5 s on 4 vCPUs (Intel Xeon).", "Our DFT code, r²SCAN DFPT Γ-point phonons, permittivity and Born charges with their ground state (2 atoms, 7×7×7 k-mesh, 12×12×12 k-mesh for the density and further k-points of its own for the field's response): 14 s on 4 vCPUs (Intel Xeon).", "pydefect, finite-size charge corrections, 9 runs: 2 s each on 4 vCPUs (Intel Xeon), summing to 18 s.", "Its runs, timed or not, include those on the perfect crystal, and any on an element, but not those behind its hull of competing phases."]}}